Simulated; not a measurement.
{"formula": "K2Hg3Ge2S8", "space_group": "Aea2", "property": "effective masses", "method": {"name": "r²SCAN+rVV10 without spin–orbit coupling or phonons, as the bare bands' conductivity masses, averaged over each edge's carriers at 300 K", "program": "The DFT code and BoltzTraP2 26.3.1", "known_error": "In our tests against HSE06 with spin–orbit coupling, r²SCAN's mean masses were 8% off for the electrons of 12 semiconductors and 13% off for the holes of nine, which were mostly too light."}, "notes": ["A carrier's mass is the harmonic mean over directions.", "The distance to the next band is the least at one k-point, among the states within 0.1 eV of the edge.", "Coordinates of k are in the reciprocal axes of the conventional cell.", "The remaining notes are on the crystal's structure and ground state.", "The gap in r²SCAN+rVV10 is typically 20 to 30% too narrow, by our tests."], "values": {"electron_mass_mₑ": 0.41, "electron_masses_by_direction_mₑ": {"along a": 0.33, "along b": 0.34, "along c": 0.73}, "electron_density_of_states_mass_mₑ": 0.42, "effective_density_of_conduction_states_at_300_K_per_cm3": 6.8e+18, "conduction_bottom_at": "Γ", "distance_to_the_next_conduction_band_eV": 0.45, "hole_mass_mₑ": 0.86, "hole_masses_by_direction_mₑ": {"along b": 0.72, "along c": 0.91, "along a": 0.99}, "hole_density_of_states_mass_mₑ": 0.81, "effective_density_of_valence_states_at_300_K_per_cm3": 1.8e+19, "valence_top_at": "zone-boundary point k = (0, 1, 0)", "distance_to_the_next_valence_band_eV": 0.02}, "structure": {"cell": {"a": 19.219, "b": 9.723, "c": 8.176}, "sites": [["K", "8b", 0.1185, 0.207, 0], ["Hg", "4a", 0, 0, 0.3578], ["Hg", "8b", 0.2447, 0.4598, 0.1827], ["Ge", "8b", 0.1327, 0.2148, 0.5027], ["S", "8b", 0.0346, 0.233, 0.3553], ["S", "8b", 0.123, 0.0233, 0.6519], ["S", "8b", 0.1321, 0.4055, 0.6549], ["S", "8b", 0.2266, 0.211, 0.3545]], "relaxed_in": "r²SCAN+rVV10", "starting_structure": "a measured one from the Crystallography Open Database"}, "ground_state": {"method": "r²SCAN+rVV10", "program": "dft", "energy_above_hull_meV_per_atom": 0, "magnetic_order": "none"}, "run_times": {"this_property": ["r²SCAN+rVV10 single point with band energies, 6 runs (30 atoms, 16 k-points): from 31 s (bands at 27 k-points) to 2.5 min (bands at 320 k-points) on 16 vCPUs (AMD EPYC), summing to 9.8 min.", "BoltzTraP2, band interpolation and Boltzmann transport (30 atoms, 6 bands, 412 irreducible k-points): 8 s on 4 vCPUs (AMD EPYC).", "Together these used 2.6 vCPU-hours."]}}